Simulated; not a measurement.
{"formula": "ErCuS2", "space_group": "Pnma", "property": "point defect", "of": {"defect": "Zr on Er's site"}, "method": {"name": "HSE06 supercell at one k-point, with the atoms held where r²SCAN left them after a search in PBEsol, and corrected for its size", "program": "VASP 6.6.1, with our DFT code for the band gap and the permittivities, and pydefect 0.10.1 for the correction"}, "notes": ["Charges from +1 to −3 were calculated, in a supercell of 64 atoms whose images lie 10.0 Å apart. There, at one mean-value k-point, away from Γ, VASP relaxed 21 defect structures with PBEsol, and then, with r²SCAN, the best at each charge that the defect held. A relaxation stops, often at its first step in the second functional, once it is predicted to gain under 4 meV more in the first or 8 meV in the second, and that gain is counted. One that runs out of steps may have up to 50 meV left. The size correction (after Kumagai and Oba) uses a static permittivity of 13.3 to 16.1 by axis.", "Where Zr has a partly filled d or f shell, its levels are less sure, since its structures and spins come from semilocal functionals, and a hybrid too can misplace such a shell.", "Each charge's spin was chosen at a k-point that splits degenerate levels, and in PBEsol unless another came close there, so a higher one may be the true one. Only the nearest neighbours are listed, so longer bonds may be left out.", "The remaining notes are on the crystal's structure and ground state.", "Er is calculated as trivalent, with its 4f electrons held in the core, so their moment and levels are left out. Its PAW file is pslibrary's, regenerated with an added f projector that was set by agreement with VASP.", "r²SCAN puts Cu's and Ag's filled d levels too high, so such a compound's gap is typically 0.6 to 1.1 eV too narrow, and can close."], "caution": "Some of these results are doubtful; see the notes after them.", "values": {"host_band_gap_eV": 2.66, "stable_charges": [1, 0, -1], "further_charges_may_be_stable": true, "transition_levels": [{"charges": "+1/0", "above_valence_band_eV": 1.81, "below_conduction_band_eV": 0.85}, {"charges": "0/-1", "above_valence_band_eV": 2.51, "below_conduction_band_eV": 0.15}]}, "structure": {"cell": {"a": 13.278, "b": 3.911, "c": 6.214}, "sites": [["Er", "4c", 0.1341, 0.25, 0.0003], ["Cu", "4c", 0.4556, 0.25, 0.1215], ["S", "4c", 0.2956, 0.25, 0.2595], ["S", "4c", 0.4603, 0.25, 0.744]], "relaxed_in": "r²SCAN", "starting_structure": "a measured one from the Crystallography Open Database"}, "ground_state": {"method": "r²SCAN", "program": "our DFT code", "energy_above_hull_meV_per_atom": 0, "magnetic_order_without_4f_moments": "none"}, "notes_on_the_results": {"notes": ["VASP then ran HSE06 on five of the defect's structures and on the perfect cell, with the atoms held. Those are the states that were stable in r²SCAN or might become so, with any other spin that lay lowest in PBEsol but that neither of the two could hold, and the hybrid hasn't tested any other charge. The valence-band top is the perfect cell's highest level, moved by r²SCAN's step from its k-point to the true top, and the gap of 2.7 eV is HSE06's by our DFT code. The 4f electrons of Er are held in the core, so any band edge, level or trapping that they would bring is left out.", "As the Fermi level rises through the gap, the defect's charge goes from +1 to 0, then −1. (+1/0) lies 1.81 eV above the valence-band top and 0.85 eV below the conduction-band bottom. (0/−1) lies 2.51 eV above the valence-band top and 0.15 eV below the conduction-band bottom.", "Counting from the valence-band top, the study from r²SCAN's energies, in the same gap, has (+1/0) at 1.81 eV. That study's energy at a charge of 0 isn't plain r²SCAN's, whose self-interaction tends to spread a carrier. The trapped electron's energy is taken from its orbital, as calculated in the same structure without that carrier.", "At a charge of +1, it has 6 S at 2.53 to 2.71 Å, where Er had 6 S at 2.63 to 2.77 Å. At a charge of 0, with one unpaired electron and 80% of the atoms' spin on one Zr, it has 6 S at 2.58 to 2.74 Å, where Er had 6 S at 2.63 to 2.77 Å. At a charge of −1, with two unpaired electrons and 66% of the atoms' spin on one Zr, it has 6 S at 2.59 to 2.76 Å and 2 Cu at 3.13 Å, where Er had 6 S at 2.63 to 2.77 Å and 1 Cu at 3.28 Å.", "With self-interaction taken out, the study in r²SCAN traps an electron 0.85 eV from the conduction-band bottom, at a charge of 0. Methods can differ by half an eV or more on such a carrier, even on one structure.", "No starting structure put a second electron into the first one's distortion, so a state with two may lie lower than any here, which would deepen its level or add one.", "HSE06 often makes so wide a gap too narrow, by a few tenths of an eV or, in the widest, by over 2 eV, so levels may lie further from one edge or both than is given, and one just inside the true gap may be missed."], "on_the_method": {"known_error": "Twenty donors' levels were 0.13 eV from measured ones on average, but the eight deeper than 0.1 eV were 0.3 off and the worst 1.2."}}, "run_times": {"this_property": ["Our DFT code, r²SCAN single point (16 atoms, 30 k-points): 10 s on 4 vCPUs (AMD EPYC).", "Our DFT code, HSE06 single point with band energies (16 atoms, 30 k-points, bands at 4 k-points): 2.3 min on 16 vCPUs (AMD EPYC).", "Our DFT code, r²SCAN single point with band energies (16 atoms, 64 k-points, bands at 4 k-points): 19 s on 4 vCPUs (AMD EPYC).", "Our DFT code, r²SCAN DFPT Γ-point phonons, permittivity and Born charges with their ground state (16 atoms, 48 k-points, 384-point k-mesh for the field's response in a reduced basis): 8.5 min on 16 vCPUs (AMD EPYC).", "pydefect, finite-size charge corrections, 32 runs: 1 to 3 s each on 4 vCPUs (AMD EPYC), summing to 58 s.", "Its runs, timed or not, include those on the perfect crystal, and the semilocal search for the defect's structures."]}}